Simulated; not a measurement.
{"formula": "La3Ag2Ga", "space_group": "P4/mmm", "property": "electric field gradients and quadrupole couplings", "method": {"name": "r²SCAN", "program": "dft", "known_error": "In our tests on 74 crystals, none a known magnet or with a U, 83 quadrupole couplings lay typically 10% from the measured ones, but small ones can be far off, and in four salts with nearly degenerate d orbitals Fe's Mössbauer splittings were mostly 1.6 to 3 times too large."}, "notes": ["The gradients are for atoms at rest. Vzz is the tensor's principal value of largest size. A coupling is the size of eQVzz/h, for the isotope's tabulated quadrupole moment Q (Stone, IAEA, INDC(NDS)-0833, 2021). A site's number counts its element's sites in the structure's order.", "The gradients are those of the magnetic state, whose order, uneven filling of the orbitals or slight distortion can give a site a gradient or an asymmetry that the structure's symmetry forbids. Where it makes a site's atoms differ, the largest is given. An NQR line leaves out the hyperfine field of that order, which would split it."], "caution": "Some of these results are doubtful; see the notes after them.", "structure": {"cell": {"a": 3.793, "c": 11.445}, "sites": [["La", "1a", 0, 0, 0], ["La", "2g", 0, 0, 0.3391], ["Ag", "2h", 0.5, 0.5, 0.1659], ["Ga", "1d", 0.5, 0.5, 0.5]], "relaxed_in": "r²SCAN", "starting_structure": "a calculated one from the Alexandria database"}, "values": {"sites": {"La1": {"Vzz_1e21_V_per_m2": -4.54, "asymmetry": 0.0, "isotope": "139La", "quadrupole_coupling_size_MHz": 22.6, "highest_NQR_line_MHz": 4.85}, "La2": {"Vzz_1e21_V_per_m2": 0.58, "asymmetry": 0.0, "isotope": "139La", "quadrupole_coupling_size_MHz": 2.9, "highest_NQR_line_MHz": 0.621}, "Ag": {"Vzz_1e21_V_per_m2": null}, "Ga": {"Vzz_1e21_V_per_m2": -3.65, "asymmetry": 0.0, "Vzz_axis": "along c", "isotope": "69Ga", "quadrupole_coupling_size_MHz": 15.1, "highest_NQR_line_MHz": 7.55}}}, "ground_state": {"method": "r²SCAN", "program": "dft", "energy_above_hull_meV_per_atom": 20, "magnetic_order": "ferromagnetic", "kind_of_order_is_decided_in_this_method": false}, "notes_on_the_results": {"notes": ["In 10²¹ V/m², Vzz comes out as +0.21 (asymmetry 0.00) at Ag. That isn't given as a value, since it changes much with the k-points.", "By Löwdin's projections, Ga's p orbital along the axis of Vzz holds 0.86 electrons, and the two across it 0.68 each on average. These counts move charge from anions to cations, so they compare only between sites with like neighbours, and to about 0.03 electron. In our tests an imbalance of under 0.2 electron followed the gradient poorly.", "At La1 and La2, a coarser mesh of k-points may change the gradient by up to a quarter, or by 0.04 × 10²¹ V/m² where it is small.", "The remaining notes are on the crystal's structure and ground state.", "The magnetic order is undecided, since the lowest states are too close to rank with confidence. DFT often gives a metal weak moments that the real one lacks, so this one's may not be real."]}, "run_times": {"this_property": ["r²SCAN single point with electric field gradients, 2 runs (6 atoms, spin-polarised): 40 s (1,152 k-points) and 46 s (2,250 k-points) on 16 vCPUs (AMD EPYC).", "r²SCAN single point (6 atoms, 486 k-points, spin-polarised): 58 s on 4 vCPUs (AMD EPYC).", "Together these used 27 vCPU-minutes."]}}